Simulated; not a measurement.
{"formula": "La2YFe9", "space_group": "R-3m", "property": "electric field gradients and quadrupole couplings", "method": {"name": "r²SCAN", "program": "dft", "known_error": "In our tests on 74 crystals, none a known magnet or with a U, 83 quadrupole couplings lay typically 10% from the measured ones, but small ones can be far off, and in four salts with nearly degenerate d orbitals Fe's Mössbauer splittings were mostly 1.6 to 3 times too large."}, "notes": ["The gradients are for atoms at rest. Vzz is the tensor's principal value of largest size. A coupling is the size of eQVzz/h, for the isotope's tabulated quadrupole moment Q (Stone, IAEA, INDC(NDS)-0833, 2021). A site's number counts its element's sites in the structure's order.", "At Y, Fe1, Fe2 and Fe3, a coarser mesh of k-points may change the gradient by up to a quarter, or by 0.04 × 10²¹ V/m² where it is small.", "The gradients are those of the magnetic state, whose order, uneven filling of the orbitals or slight distortion can give a site a gradient or an asymmetry that the structure's symmetry forbids. Where it makes a site's atoms differ, the largest is given. An NQR line leaves out the hyperfine field of that order, which would split it.", "The remaining notes are on the crystal's structure and ground state.", "r²SCAN puts the magnetic metals Cr, Fe and Co too low in energy beside many of their compounds, so one that has been made can seem unstable, most of all where that element is among its competing phases.", "r²SCAN can give a metal moments that are too large, or that the real one lacks, and can choose the wrong order."], "values": {"sites": {"La": {"Vzz_1e21_V_per_m2": -13.2, "asymmetry": 0.0, "Vzz_axis": "along c", "isotope": "139La", "quadrupole_coupling_size_MHz": 66.0, "highest_NQR_line_MHz": 14.1}, "Y": {"Vzz_1e21_V_per_m2": 8.53, "asymmetry": 0.0}, "Fe1": {"Vzz_1e21_V_per_m2": -8.32, "asymmetry": 0.0}, "Fe2": {"Vzz_1e21_V_per_m2": -7.04, "asymmetry": 0.0}, "Fe3": {"Vzz_1e21_V_per_m2": -6.34, "asymmetry": 0.45}}}, "structure": {"cell": {"a": 5.217, "c": 25.087}, "sites": [["La", "6c", 0, 0, 0.1414], ["Y", "3a", 0, 0, 0], ["Fe", "3b", 0, 0, 0.5], ["Fe", "6c", 0, 0, 0.3326], ["Fe", "18h", 0.1634, 0.8366, 0.4114]], "relaxed_in": "r²SCAN", "starting_structure": "a calculated one from the Alexandria database"}, "ground_state": {"method": "r²SCAN", "program": "dft", "energy_above_hull_meV_per_atom": 109, "magnetic_order": "ferromagnetic"}, "run_times": {"this_property": ["r²SCAN single point with electric field gradients, 2 runs (12 atoms, spin-polarised): 27 s (500 k-points) and 86 s (1,323 k-points) on 16 vCPUs (AMD EPYC)."]}}